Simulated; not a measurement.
{"step": "CH3Cl* → CH3* + Cl*", "face": "γ-TiAl(110)", "about": "Part of a network of reactions for the thermal atomic layer deposition of TiAl on itself. The slab was cut from the crystal at rev-vdW-DF2's lattice (a = 2.808, c = 4.064 Å), and is 8.4 Å thick, with its lowest 57% of atoms held and Al outermost. Its indices are those of the usual four-atom cell, whose a is √2 times that one. In rev-vdW-DF2 it had the lowest surface energy, by only 1 to 3%, of 8 endings of 5 low-index faces that aren't polar, each in its smallest cell, at chemical potentials midway between those of the film's equilibria with its two neighbouring solids. In rev-vdW-DF2's tests of this slab with Cl, CO and an adatom, a finer k-mesh than the energies' moved an energy of adsorption by up to 0.02 eV (1.3%), a wider cell (where the site was the same) by 0.02 eV (1.4%), and more held layers by 0.09 eV (6.0%), where the percentages are of those energies' mean size. The film is taken to be this form of the crystal, though it may grow in another, or be amorphous. The clean slab has no moment in rev-vdW-DF2, but r²SCAN+rVV10 has a magnetic state that is 5 meV an atom lower, which isn't used.", "method": "Plane-wave PAW DFT in our DFT code. rev-vdW-DF2 made the structures and vibrations, from starts that learned potentials proposed, and r²SCAN+rVV10, optB88-vdW and RPBE are single points on those structures. optB88-vdW is close kin to rev-vdW-DF2, so their agreement shows little, and RPBE has no dispersion, so it binds large fragments too weakly. A star marks what is adsorbed. Each fragment is alone in its cell on a clean face, where a film that grows is crowded and rough. Energies are electronic, with no zero-point energy unless they say so. The slab is Al48Ti36, with its lowest 48 atoms held, in a cell of 1.37 nm² by 25 Å, with a dipole correction. Its k-mesh is 2×2 shifted for structures and 3×3 for energies, which are extrapolated from a Gaussian smearing of 0.2 eV. Each energy had a search for lower electronic states. rev-vdW-DF2's also tested for a magnet, and the other methods have spin only where it found one. Wavenumbers are with the slab held still, so by the reduced mass the stretch of a bond to one of its atoms is too low, by up to about half where that atom is much the lighter. Reactants and products are each at their lowest found, and apart, from runs that aren't among those timed here. Free molecules and solids were relaxed in rev-vdW-DF2 too, in cells and meshes of their own, and each method has one cutoff for them and the slab. Atoms count as bonded within 1.22 times the sum of their covalent radii plus 0.1 Å, and hollows of different stacking aren't told apart.", "search": "The learned potential PET-MAD began 18 scans and 40 guesses with the bonds half made, and refined the lowest, which it also tried at 24 other places. Another learned potential climbed from 32 copies of the lowest tops. DFT tried 3 of the lowest paths, and a lower one may exist. Moves between sites and conformers are taken to be faster than the step. One calculator jumped between all these structures, which is the likely cause of any warning on its trajectory's energy.", "known_errors": ["Against 15 barriers of small molecules on Ru, Rh, Ir and NiAl, derived from measurements (three are those of functionals that match molecular beams, one of them RPBE), the mean absolute error was 0.41 eV (46% of the mean size) in rev-vdW-DF2, 0.50 (55%) in r²SCAN+rVV10, 0.35 (39%) in optB88-vdW and 0.16 (18%) in RPBE. On average rev-vdW-DF2 put the 7 from the gas 0.56 eV (77%) too low, the 5 splittings on the surface 0.29 eV (31%) too low and the 3 recombinations 0.28 eV (22%) too high. In rev-vdW-DF2, 29 differences between them of over 0.2 eV (0.87 on average) were 58% off, and 86% had the right sign. So rev-vdW-DF2 missed our pass mark (0.2 eV and 25%, with differences under 50% off and 85% right in sign). RPBE met it. Trends between faces are barely tested. No measured case had a halogen, a precursor or a large ligand, or was on Mo or a silicide.", "A random 162 steps were searched again on PET-MAD alone, about three times as hard and from another seed. In rev-vdW-DF2 its top was over 0.1 eV lower (about 14% of a typical barrier) in 24, and that much higher in 11. Only 10 of the lower ones were converged saddles that lead to the products, and those were at most 0.5 eV lower.", "As a test of the program alone, VASP made r²SCAN+rVV10 single points on the same structures for 1099 steps of smaller fragments without spin. Its barriers differed from our DFT code's by a mean 0.004 eV (0.6% of their mean size), and by at most 0.03."], "outcome": "The top is a saddle that was converged on DFT's forces, with a negative curvature along its mode. DFT relaxations from its two sides gave the structures before and after it. Those could stop at 0.05 eV/Å, so either may be a shelf and no true minimum.", "top_above_the_reactants_eV": {"rev-vdW-DF2": 0.79, "r²SCAN+rVV10": 0.92, "optB88-vdW": 0.74, "RPBE": 0.89, "range": "0.18 eV, 22% of their mean size (0.18 eV without RPBE)"}, "top_above_the_free_molecule_eV": {"rev-vdW-DF2": 0.46, "r²SCAN+rVV10": 0.57, "optB88-vdW": 0.38, "RPBE": 0.92, "range": "0.54 eV, 93% of their mean size (0.19 eV without RPBE)", "signs": "agree"}, "reaction_energy_eV": {"rev-vdW-DF2": -1.26, "r²SCAN+rVV10": -1.28, "optB88-vdW": -1.34, "RPBE": -1.2, "range": "0.14 eV, 11% of their mean size (0.08 eV without RPBE)", "signs": "agree"}, "rates": {"about": "By transition-state theory, at kT/h over the highest in free energy of the top and the two sides, with no tunnelling, diffusion or count of equivalent paths. Where two fragments meet, a constant is per site, and is to be multiplied by both coverages. The adsorbate's atoms vibrate harmonically on a rigid slab, with imaginary modes and those under 50 cm⁻¹ raised to that, which understates the entropy of what is loosely bound.", "°C": [200, 300, 400], "forward": {"rev-vdW-DF2_zero_point_change_to_the_top_eV": -0.08, "rev-vdW-DF2_prefactor_over_the_top_at_300_°C_per_s": "1.3e+12", "log10_rate_constant_per_s": {"rev-vdW-DF2": [4.5, 5.9, 6.8], "r²SCAN+rVV10": [3.1, 4.7, 5.9], "optB88-vdW": [5.0, 6.3, 7.2], "RPBE": [3.5, 5.1, 6.2], "range": [1.9, 1.6, 1.3], "range_without_RPBE": [1.9, 1.6, 1.3]}}, "backward": {"rev-vdW-DF2_zero_point_change_to_the_top_eV": -0.01, "rev-vdW-DF2_prefactor_over_the_top_at_300_°C_per_s": "3.7e+12", "log10_rate_constant_per_s": {"rev-vdW-DF2": [-9.3, -5.4, -2.7], "r²SCAN+rVV10": [-10.9, -6.8, -3.9], "optB88-vdW": [-9.6, -5.7, -3.0], "RPBE": [-9.7, -5.8, -3.0], "range": [1.6, 1.4, 1.2], "range_without_RPBE": [1.6, 1.4, 1.2]}}, "from_the_gas": {"about": "Of an ideal gas that is trapped at every collision, and then either leaves or takes this step, on 15 sites a nm².", "collisions_per_site_and_s_at_10_Pa": [11000.0, 10000.0, 9500.0], "log10_chance_per_collision": {"rev-vdW-DF2": [-7.0, -6.0, -5.3], "r²SCAN+rVV10": [-8.1, -6.9, -6.1], "optB88-vdW": [-6.1, -5.2, -4.6], "RPBE": [-11.8, -10.0, -8.7], "range": [5.7, 4.8, 4.1], "range_without_RPBE": [2.0, 1.7, 1.5]}}}, "in_rev-vdW-DF2": {"apart": {"CH3Cl*": "Cl to 1 Al", "CH3*": "C to 1 Al", "Cl*": "Cl to 2 Al"}, "along_the_path": {"before": {"eV_against_the_top_on_the_structures_mesh": -0.78, "parting_C1–Cl5_Å": 1.81, "bonded": "Cl to 1 Al"}, "top": {"eV_against_the_top_on_the_structures_mesh": 0.0, "parting_C1–Cl5_Å": 2.38, "bonded": "Cl to 1 Al"}, "after": {"eV_against_the_top_on_the_structures_mesh": -2.01, "parting_C1–Cl5_Å": 3.95, "bonded": "C to 1 Al; Cl to 1 Al"}}, "at_the_top": {"bonds_to_the_slab_Å": {"Cl5–Al(s)": [2.33]}, "own_bonds_Å": {"C1–H2": 1.08, "C1–H3": 1.09, "C1–H4": 1.08}, "bader_charge_e": -0.57, "bader_charges_e": {"C1": -0.11, "H2": 0.06, "H3": 0.06, "H4": 0.06, "Cl5": -0.64}, "work_function_eV": {"clean": 4.29, "with_it": 4.35}, "moment_of_the_cell_μB": 0.25, "largest_move_of_a_slab_atom_Å": 0.2, "wavenumbers_cm-1": "356i 55 62 73 110 200 214 594 738 851 1336 1364 2998 3177 3225", "structure_Å": "C1 0.00 0.00 2.50; H2 -0.08 -0.93 1.95; H3 0.40 -0.03 3.52; H4 -0.04 0.95 1.98; Cl5 -2.38 0.05 2.52; Al(s) -2.44 0.05 0.19"}}, "notes": ["No barrier was sought between the gas and its adsorbed state."], "doubts": ["Some of these results are doubtful; see the notes after them."], "notes_on_the_results": {"doubts": ["The top has a moment, but r²SCAN+rVV10 would make the whole slab a magnet. So that method ran without spin, and its energy includes rev-vdW-DF2's change with spin, of -0.01 eV.", "The top has a moment in RPBE that differs from rev-vdW-DF2's by over 2 μB, so that energy may include the slab's own magnetism.", "The top had the program's warning on its electronic state: unconfirmed state."]}, "run_times": ["a search for a fragment's poses with the learned potential PET-MAD (89 atoms): 185 s on 16 vCPUs (AMD EPYC).", "a search for a step's saddles with the learned potential PET-MAD (89 atoms): 679 s on 16 vCPUs (AMD EPYC).", "rev-vdW-DF2 search for a saddle and its ends in our DFT code, with the learned potential PET-MAD choosing the steps, 2 runs (89 atoms): 291 to 886 s each on 16 vCPUs (AMD EPYC).", "rev-vdW-DF2 relaxation of a slab in our DFT code (84 atoms): 24 s on 16 vCPUs (AMD EPYC).", "rev-vdW-DF2 single point on a slab in our DFT code, with a search for lower electronic states, 4 runs (84 to 89 atoms): 22 to 397 s each on 16 vCPUs (AMD EPYC).", "r²SCAN+rVV10 single point on a slab in our DFT code, with a search for lower electronic states, 2 runs (84 to 89 atoms): 85 to 201 s each on 16 vCPUs (AMD EPYC).", "optB88-vdW single point on a slab in our DFT code, with a search for lower electronic states, 2 runs (84 to 89 atoms): 35 to 206 s each on 16 vCPUs (AMD EPYC).", "RPBE single point on a slab in our DFT code, with a search for lower electronic states, 2 runs (84 to 89 atoms): 26 to 1,044 s each on 16 vCPUs (AMD EPYC).", "searches for saddles and their ends with a learned potential, and not DFT (89 atoms): 35 s on one shared H100.", "rev-vdW-DF2 force constants of an adsorbate by finite differences in our DFT code (89 atoms): 521 s on 16 vCPUs (AMD EPYC)."]}